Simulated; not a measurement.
{"formula": "Sc2Co3Ga4", "space_group": "Fmmm", "property": "plasma frequency and Fermi velocity", "method": {"name": "r²SCAN", "program": "The DFT code and BoltzTraP2 26.3.1", "known_error": "In our tests on 28 metals, its plasma frequencies missed the measured ones by 13% in the median and were mostly too high, most of all in the magnets Fe and FeSn, at 1.7 and 2.6 times the measured."}, "notes": ["BoltzTraP2 interpolated the bands from 372 irreducible k-points. The sums over the Fermi surface are at 300 K, without spin–orbit coupling. The plasma frequency is Drude's, unscreened. All electrons are taken to have one mean free path λ, which isn't calculated. Correlations that make electrons heavier are left out.", "These are the figures of the magnetic order that is given, and can change much with that order.", "The remaining notes are on the crystal's structure and ground state.", "r²SCAN puts the magnetic metals Cr, Fe and Co too low in energy beside many of their compounds, so one that has been made can seem unstable, most of all where that element is among its competing phases.", "r²SCAN can give a metal moments that are too large, or that the real one lacks, and can choose the wrong order."], "values": {"plasma_frequency_eV": 2.95, "rms_fermi_velocity_1e5_m_per_s": 3.61, "resistivity_times_mean_free_path_1e-16_ohm_m2": 22.6, "lowest_plasma_frequency_eV": 2.17, "highest_plasma_frequency_eV": 3.68, "resistivity_times_mean_free_path_along_best_axis_1e-16_ohm_m2": 16.0, "resistivity_times_mean_free_path_along_worst_axis_1e-16_ohm_m2": 35.3}, "structure": {"cell": {"a": 5.076, "b": 8.535, "c": 12.407}, "sites": [["Sc", "8i", 0, 0, 0.3789], ["Co", "4a", 0, 0, 0], ["Co", "8e", 0.25, 0.25, 0], ["Ga", "16m", 0, 0.1635, 0.1677]], "relaxed_in": "r²SCAN", "starting_structure": "a calculated one from the Alexandria database"}, "ground_state": {"method": "r²SCAN", "program": "dft", "energy_above_hull_meV_per_atom": 78, "magnetic_order": "antiferromagnetic"}, "notes_on_the_results": {"notes": ["The plasma frequency is 3.68 eV along a, 2.81 along b and 2.17 along c, with a root mean square of 2.95. On their own k-mesh, these sums have 0.38 states per eV and atom at the Fermi level.", "The resistivity times λ is 16.0 × 10⁻¹⁶ Ω m² along a, 23.8 along b and 35.3 along c, with a harmonic mean of 22.6."]}, "run_times": {"this_property": ["r²SCAN single point with band energies, 5 runs (18 atoms, 384 k-points, spin-polarised): from 68 s (bands at 144 k-points) to 2.2 min (bands at 62 k-points) on 16 vCPUs, summing to 8.4 min.", "BoltzTraP2, band interpolation and Boltzmann transport, 3 runs (18 atoms, 22 bands): from 5 s (144 irreducible k-points) to 7 s (372 irreducible k-points) on 4 vCPUs (AMD EPYC), summing to 18 s.", "Together these used 2.3 vCPU-hours."]}}